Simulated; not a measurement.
{"material": "amorphous Ge₂₂Te₇₈ oxide", "family": "optical oxide films and glasses", "design": {"base": "Te", "second": "Ge", "second_percent": 22, "third": null, "third_percent": 0, "fourth": null, "fourth_percent": 0}, "nominal_atomic_percent": {"Ge": 7.33, "O": 66.67, "Te": 26.0}, "method": "One cell of this glass, which learned potentials quenched from the melt and DFT then relaxed. One cell's values scatter about the glass's. Springs kept the hot anions from pairing. So fast a quench leaves more disorder than a real glass has, and the composition may really crystallise or unmix. VASP then calculated the cells in r²SCAN+rVV10 at one k-point, without spin. A cell counts as relaxed if no force is over 0.15 eV/Å. A learned potential proposes how the ions follow a strain or a field, and directions in which it slides are pinned. That can leave one cell's modulus a fifth too high. The moduli are Voigt's averages, an upper bound. Neighbours are counted within 1.32 times the cation's usual distance to its three nearest anions, and their means are over the cations. The mean bond length averages each kind of bond's median. The formation energy is from the elements' crystals and molecules, whose runs had their own cutoff and k-meshes, with no correction. The electrons' responses are plain r²SCAN's. The spectrum is of independent electrons on a finer mesh, with the empty bands raised by HSE06's shift. Tauc's line is fitted where α is 30,000 to 200,000 per cm, and no gap is given where it ends well below the cells' lowest transitions. The index is at 633 nm, from ε∞ in a finite field, with that spectrum's dispersion.", "check_against_measurements": {"summary": "Against measurements on dense films and bulk glasses of oxides and oxynitrides, this method's mean error, and its root-mean-square error in a change, were: density 1% low and 5% (45 cases); Young's modulus 18% low and 21% (29 cases); index 1% high and 3% (34 cases); dielectric constant κ 3% low and 37% (76 cases); Tauc gap 13% low and 23% (31 cases, and 1 with no value). Over amorphous materials of all sorts, they were 1% high and 2% for 50 bond lengths, and 1% high and 13% for 53 coordination numbers. No formation energy or thermal conductivity was compared.", "properties": {"density": {"bar": "met", "least_change_taken_as_resolved": "12%"}, "Young's modulus": {"bar": "missed, with an error in a change of 21% (23% among films), against a bar of 11% and 64% for predicting no change", "least_change_taken_as_resolved": "26%"}, "refractive index": {"bar": "missed, with an error in a change of 4.1% among films, against a bar of 3.5% and 19% for predicting no change", "least_change_taken_as_resolved": "7%"}, "dielectric constant κ": {"bar": "missed, with an error in a change of 37% (45% among films), against a bar of 15% and 90% for predicting no change", "least_change_taken_as_resolved": "57%"}, "Tauc gap": {"bar": "missed, with an error in a change of 23%, against a bar of 9% and 39% for predicting no change", "least_change_taken_as_resolved": "26%"}, "mean bond length": {"bar": "missed, with an error in a change of 2.7% among films, against a bar of 2% and 22% for predicting no change", "least_change_taken_as_resolved": "4%"}, "mean coordination number": {"bar": "missed, with an error in a change of 13% (15% among films), against a bar of 10% and 69% for predicting no change", "least_change_taken_as_resolved": "17%"}}}, "atoms_in_the_cell": {"Ge": 7, "O": 66, "Te": 26}, "density_g_per_cm3": 5.273, "youngs_modulus_gpa": 44.375, "mean_coordination": 4.182, "mean_bond_length_angstrom": 1.92, "formation_energy_ev_per_atom": -1.214, "static_dielectric_constant": 15.753, "refractive_index": 2.075, "tauc_gap_ev": 3.702, "bulk_modulus_gpa": 31.567, "shear_modulus_gpa": 17.53, "electronic_dielectric_constant": 4.082, "hse06_gap_between_levels_at_gamma_ev": 3.681, "failures": [], "structure_from_the_learned_potential": {"cubic_cell_side_angstrom": 11.424, "positions_angstrom": {"Ge": [[6.556, 5.166, 7.657], [9.465, 2.218, 9.936], [6.163, 10.693, 6.004], [2.085, 4.289, 6.212], [10.338, 10.99, 4.713], [4.175, 9.555, 7.967], [6.316, 3.776, 2.097]], "O": [[7.053, 9.799, 2.239], [5.743, 9.871, 8.934], [9.274, 3.052, 0.051], [0.809, 3.34, 6.997], [6.618, 0.569, 7.157], [5.827, 3.791, 6.801], [11.193, 6.79, 1.235], [3.725, 5.846, 3.913], [0.428, 4.317, 11.403], [2.615, 6.081, 1.525], [0.104, 0.091, 3.422], [6.346, 11.396, 4.429], [1.909, 0.168, 10.956], [0.832, 5.455, 3.54], [3.728, 7.523, 11.11], [2.696, 5.103, 10.245], [10.286, 3.679, 9.049], [8.052, 4.586, 8.336], [3.475, 2.419, 11.348], [7.018, 7.092, 3.689], [6.312, 3.013, 0.398], [2.602, 3.591, 4.746], [2.407, 0.167, 4.938], [6.134, 4.322, 3.928], [0.123, 10.05, 7.948], [0.45, 5.643, 8.892], [6.886, 2.228, 2.87], [10.101, 4.954, 6.68], [11.144, 0.817, 6.034], [11.141, 0.046, 0.838], [2.941, 1.653, 8.766], [7.669, 7.675, 8.522], [2.099, 8.048, 4.21], [10.884, 3.274, 4.751], [3.245, 4.065, 7.576], [9.414, 5.762, 10.687], [3.077, 10.485, 8.956], [9.321, 9.61, 0.564], [2.007, 6.061, 6.223], [9.078, 10.544, 5.895], [6.711, 6.295, 6.312], [9.088, 7.595, 5.635], [2.308, 0.657, 2.183], [9.628, 6.232, 3.304], [7.594, 5.028, 1.756], [5.935, 7.164, 1.051], [9.286, 0.965, 4.016], [8.283, 1.879, 8.669], [9.616, 9.762, 3.388], [2.473, 8.833, 7.045], [5.716, 5.792, 9.041], [4.618, 4.244, 1.736], [8.509, 10.472, 8.649], [5.324, 2.776, 9.226], [4.496, 10.341, 6.424], [10.951, 1.231, 9.778], [4.563, 7.832, 8.13], [4.664, 9.89, 0.917], [4.336, 9.786, 3.532], [6.96, 9.185, 6.422], [8.791, 0.537, 10.827], [11.254, 2.489, 2.245], [0.402, 9.917, 5.349], [8.28, 3.095, 5.219], [2.016, 8.583, 1.155], [1.37, 8.462, 9.746]], "Te": [[7.15, 0.307, 9.031], [6.503, 2.659, 4.791], [2.565, 4.675, 2.895], [1.237, 11.224, 6.591], [8.148, 6.098, 4.979], [10.095, 4.708, 0.664], [8.753, 9.038, 7.089], [5.43, 10.906, 2.558], [10.341, 3.034, 6.602], [3.309, 7.203, 5.268], [1.268, 4.079, 9.614], [1.088, 1.445, 0.921], [7.59, 6.976, 1.847], [0.871, 8.281, 7.972], [4.397, 2.525, 7.609], [9.709, 2.695, 3.366], [1.765, 10.607, 3.452], [1.795, 7.032, 11.333], [10.356, 10.855, 10.543], [9.721, 5.564, 8.617], [4.722, 3.84, 11.086], [3.991, 8.16, 1.531], [11.315, 7.087, 3.089], [8.783, 10.729, 1.996], [6.01, 7.758, 9.436], [3.581, 0.509, 10.184]]}}, "structure_relaxed_by_dft": {"cubic_cell_side_angstrom": 11.541, "positions_angstrom": {"Ge": [[6.613, 5.252, 7.726], [9.558, 2.239, 10.016], [6.213, 10.813, 6.074], [2.109, 4.33, 6.279], [10.441, 11.111, 4.796], [4.195, 9.655, 8.037], [6.355, 3.835, 2.123]], "O": [[7.15, 9.914, 2.254], [5.775, 9.973, 8.997], [9.368, 3.079, 0.019], [0.81, 3.379, 7.048], [6.679, 0.588, 7.22], [5.861, 3.86, 6.909], [11.222, 6.768, 1.221], [3.695, 5.899, 3.923], [0.375, 4.296, 11.491], [2.529, 6.117, 1.55], [0.092, 0.034, 3.458], [6.392, 11.494, 4.476], [1.942, 0.245, 11.061], [0.792, 5.486, 3.537], [3.786, 7.527, 11.283], [2.671, 5.173, 10.387], [10.365, 3.697, 9.099], [8.138, 4.653, 8.35], [3.577, 2.419, 11.479], [7.096, 7.156, 3.748], [6.381, 3.079, 0.415], [2.584, 3.66, 4.774], [2.412, 0.161, 4.979], [6.155, 4.352, 3.952], [0.204, 10.122, 8.025], [0.434, 5.66, 8.979], [6.968, 2.278, 2.901], [10.234, 4.992, 6.754], [11.277, 0.8, 6.107], [11.286, 0.169, 0.842], [3.012, 1.683, 8.855], [7.687, 7.799, 8.557], [2.099, 8.103, 4.293], [10.997, 3.306, 4.799], [3.264, 4.088, 7.647], [9.501, 5.752, 10.746], [3.099, 10.614, 9.032], [9.495, 9.81, 0.654], [2.033, 6.112, 6.277], [9.203, 10.637, 5.986], [6.739, 6.364, 6.347], [9.117, 7.686, 5.74], [2.304, 0.6, 2.229], [9.719, 6.328, 3.385], [7.632, 5.114, 1.778], [5.977, 7.259, 1.147], [9.427, 1.003, 4.104], [8.37, 1.887, 8.746], [9.665, 9.904, 3.47], [2.538, 8.938, 7.101], [5.801, 5.898, 9.123], [4.651, 4.295, 1.713], [8.56, 10.597, 8.691], [5.378, 2.794, 9.317], [4.547, 10.459, 6.494], [11.061, 1.254, 9.871], [4.59, 7.923, 8.227], [4.706, 9.924, 0.994], [4.464, 9.775, 3.605], [7.051, 9.319, 6.474], [8.908, 0.551, 10.923], [11.428, 2.47, 2.308], [0.444, 10.036, 5.408], [8.367, 3.179, 5.216], [2.07, 8.656, 1.135], [1.56, 8.46, 9.758]], "Te": [[7.231, 0.328, 9.075], [6.61, 2.706, 4.797], [2.53, 4.731, 2.928], [1.253, 11.336, 6.655], [8.205, 6.202, 5.06], [10.178, 4.736, 0.627], [8.819, 9.152, 7.18], [5.488, 10.949, 2.641], [10.473, 3.092, 6.644], [3.324, 7.24, 5.298], [1.272, 4.141, 9.727], [1.18, 1.479, 0.974], [7.636, 7.042, 1.9], [0.951, 8.366, 8.026], [4.471, 2.587, 7.694], [9.875, 2.696, 3.39], [1.748, 10.689, 3.534], [1.866, 7.094, 11.446], [10.503, 11.052, 10.718], [9.821, 5.573, 8.684], [4.78, 3.855, 11.224], [4.022, 8.218, 1.574], [11.399, 7.111, 3.052], [8.858, 10.866, 2.076], [6.054, 7.87, 9.496], [3.608, 0.516, 10.246]]}}, "run_times": ["melt and quench on the learned potential PET-MAD-S 1.6 (with VASP's single points, to correct its pressure), 6 runs (99 to 102 atoms): 5,768 to 7,207 s each on 4 vCPUs (AMD EPYC).", "r²SCAN+rVV10 relaxation in VASP, 6 runs (99 to 102 atoms): 581 to 1,639 s each on 16 vCPUs (AMD EPYC, Intel Xeon).", "r²SCAN response to a field in VASP, 4 runs (99 to 102 atoms): 846 to 1,998 s each on 16 vCPUs (AMD EPYC, Intel Xeon).", "r²SCAN+rVV10 force constants in VASP, 4 runs (99 to 102 atoms): 1,159 to 1,728 s each on 16 vCPUs (AMD EPYC, Intel Xeon).", "r²SCAN+rVV10 elastic constants in VASP, 6 runs (99 to 102 atoms): 1,700 to 3,211 s each on 16 vCPUs (AMD EPYC, Intel Xeon).", "HSE06 levels in VASP, 4 runs (99 to 102 atoms): 194 to 277 s each on 16 vCPUs (Intel Xeon).", "r²SCAN optical spectrum in VASP, 4 runs (99 to 102 atoms): 774 to 1,142 s each on 16 vCPUs (AMD EPYC, Intel Xeon)."]}